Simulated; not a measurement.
{"formula": "CaRhIn6", "space_group": "P4/mmm", "property": "electric field gradients and quadrupole couplings", "method": {"name": "r²SCAN", "program": "dft", "known_error": "In our tests on 74 crystals, 83 quadrupole couplings of various elements lay typically 10% from the measured ones, and within 25% four times in five, though small ones can be far off."}, "notes": ["The gradients are for atoms at rest. Vzz is the tensor's principal value of largest size. A coupling is the size of eQVzz/h, for the isotope's tabulated quadrupole moment Q (Stone, IAEA, INDC(NDS)-0833, 2021). A site's number counts its element's sites in the structure's order.", "Spin–orbit coupling is left out, which can move the gradients at and beside In. In our tests it moved some heavy elements' by next to nothing, and Bi's in Bi₂Se₃ by over half."], "caution": "Some of these results are doubtful; see the notes after them.", "structure": {"cell": {"a": 4.556, "c": 9.62}, "sites": [["Ca", "1a", 0, 0, 0], ["Rh", "1b", 0, 0, 0.5], ["In", "2h", 0.5, 0.5, 0.1423], ["In", "4i", 0, 0.5, 0.3408]], "relaxed_in": "r²SCAN", "starting_structure": "a guess, made by putting other elements into a known structure and scaling its cell"}, "values": {"sites": {"Ca": {"Vzz_1e21_V_per_m2": 1.9, "asymmetry": 0.0, "isotope": "43Ca", "quadrupole_coupling_size_MHz": 1.88, "highest_NQR_line_MHz": 0.402}, "Rh": {"Vzz_1e21_V_per_m2": -0.99, "asymmetry": 0.0}, "In1": {"Vzz_1e21_V_per_m2": -2.94, "asymmetry": 0.0, "Vzz_axis": "along c (towards a neighbouring In)", "isotope": "115In", "quadrupole_coupling_size_MHz": 54.9, "highest_NQR_line_MHz": 9.15}, "In2": {"Vzz_1e21_V_per_m2": 10.2, "asymmetry": 0.59, "Vzz_axis": "at right angles to c", "isotope": "115In", "quadrupole_coupling_size_MHz": 190, "highest_NQR_line_MHz": 30.7}}}, "ground_state": {"method": "r²SCAN", "program": "dft", "energy_above_hull_meV_per_atom": 55, "magnetic_order": "none"}, "notes_on_the_results": {"notes": ["By Löwdin's projections, In1's p orbital along the axis of Vzz holds 0.77 electrons, and the two across it 0.79 each on average; In2's p orbital along the axis of Vzz holds 0.56 electrons, and the two across it 0.69 each on average. These counts move charge from anions to cations, so they compare only between sites with like neighbours, and to about 0.03 electron. In our tests an imbalance of under 0.2 electron followed the gradient poorly.", "At Ca and Rh, a coarser mesh of k-points may change the gradient by up to a quarter, or by 0.04 × 10²¹ V/m² where it is small."]}, "run_times": {"this_property": ["r²SCAN single point with electric field gradients (8 atoms, 1,944 k-points): 15 s on 16 vCPUs (AMD EPYC).", "r²SCAN single point with electric field gradients (8 atoms, 968 k-points): 20 s on 4 vCPUs (AMD EPYC).", "r²SCAN single point (8 atoms, 432 k-points): 21 s on 4 vCPUs (AMD EPYC).", "Together these used 6.7 vCPU-minutes."]}}